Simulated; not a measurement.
{"material": "amorphous SiO₂/largely crystalline HfO₂ with an oxide layer of 75% Ge and 25% Pr", "family": "dipole layers between amorphous silica and largely crystalline hafnia", "design": {"dopant": "Ge", "codopant": "Pr", "share": 25}, "added_cations_1e14_per_cm2": {"Ge": 5.44, "Pr": 1.81}, "method": "Learned potentials made this structure. NEP89 quenched the two films, and PET-MAD relaxed them, and then, with every mass set to 25 u, melted the middle of the stack at 5000 K, held it at 3200 K for 4.5 ps, cooled it to 1400 K in 9 ps and then to 100 K, and relaxed it. r²SCAN in our DFT code at 500 eV (PAW, Γ point, dipole correction) then relaxed it for up to 12 steps, towards 0.12 eV/Å. Atoms tagged 0 stayed where the potentials put them, and those tagged 2 moved as one body. The undoped stacks' and crystalline oxides' values were calculated beforehand in our DFT code, with the same PAW files. A threshold shift is the vacuum step of a blank, which is the same stack with a layer of HfO₂, less this stack's. The learned potential is poor for open 4f shells, so it melted La in place of Pr, and only the DFT relaxation tells the two apart. There Pr is trivalent, with its 4f electrons held in the core, so their levels are left out of the gap.", "check_against_measurements": "This method missed its check: for six elements, differences between mean shifts were 0.32 V off, where 0.25 was allowed and predicting no change gives 0.44. That supports a large change's direction, and not its size. The other quantities are unchecked. No measured shift was compared for Ge. No measured shift was compared for Pr.", "limits": "There is no silicon channel, gate metal or fixed charge, and the layer was put at the interface by hand. The potentials have no explicit long-range electrostatics. PET-MAD's energies favour large dipoles more than r²SCAN's do, so it probably exaggerates differences between layers. The slab's free faces can set its gap. The melt's height is fixed by an assumed volume for each oxide, which the added thickness mostly repeats.", "note": "This is one small glass. Its step scatters from glass to glass by 0.6 to 1.2 V, depending on the layer, so only the mean of many is a prediction. A state's shares are as our DFT code divides it among the atoms, and another division would give other shares.", "caution": "Some of these results are doubtful; see the notes after them.", "zero_of_the_shifts": "The blank only adds HfO₂ to HfO₂, which should shift nothing, yet its vacuum step lies 0.26 ± 0.05 V from that of the stack with no layer, for an unknown cause. So the zero of these shifts is unsure by about that much, and those from the blank were mostly more negative than the measured ones. This layer's mean shift is negative from the blank and positive from the stack with no layer, so the calculation doesn't show which way it moves a threshold.", "threshold_shift_of_all_cells_V": {"mean": -0.194, "standard_error": 0.071, "cells": 126, "mean_from_the_stack_with_no_layer": 0.079}, "r2SCAN": {"vacuum_step_hafnia_less_silica_eV": -0.826, "slab_gap_eV": 4.299, "highest_filled_state_shares": {"Si": 0.0, "O": 0.95, "Hf": 0.04, "Pr": 0.0, "Ge": 0.0}, "lowest_empty_state_shares": {"Si": 0.03, "O": 0.56, "Hf": 0.1, "Pr": 0.17, "Ge": 0.13}, "threshold_shift_V": -0.715, "largest_force_left_eV_per_angstrom": 0.089, "dopants": {"Ge": {"effective_coordination_number": 3.97, "oxygen_bond_angstrom": 1.748, "share_of_its_oxygens_on_Si": 0.45, "share_of_its_oxygens_on_Hf": 0.36}, "Pr": {"effective_coordination_number": 4.91, "oxygen_bond_angstrom": 2.423, "share_of_its_oxygens_on_Si": 0.44, "share_of_its_oxygens_on_Hf": 0.44}}, "Si_O_Si_bridges": 40, "oxygens_on_one_Si": 16, "O_O_bonds": 0}, "structure_from_the_learned_potentials": {"cell_angstrom": [10.5, 10.5, 30.0], "elements": "Si O Si O O O O Si Si Si O Si Si O O O O O Si O O O Si Si O O Si O O Si Si O Si O O O O O Si O O Si O O O O O Si Si O O O O Si Si O O O O O O Si Si O O O O Si O Si O O O Hf Hf O Hf Hf O Hf Hf O O O O O O O O O Hf Hf Hf O O O O O O O Hf Hf Hf Hf O O O O Hf O O O Hf O O Hf O O O O O Hf O O O O O Hf O O O O Hf O Hf Hf Hf Hf O O O O O Hf O Pr O Ge O O O Ge Ge Ge Ge O O O O O Ge O Pr O O O O", "tags": "11111001000011011001110101010110000100111000010100101100000111001011101122211121121121111122211112121112121211111212221211212212111211111211122111111111111111111111111", "positions_angstrom": [[6.309, 6.729, 9.955], [8.109, 8.084, 15.739], [1.794, 2.716, 18.295], [2.978, 7.351, 15.568], [7.037, 0.656, 9.732], [4.228, 0.771, 6.352], [3.615, 0.023, 8.707], [0.59, 7.026, 10.296], [8.544, 1.323, 6.468], [1.654, 8.799, 6.973], [7.317, 7.693, 6.45], [6.32, 3.353, 6.505], [0.613, 6.752, 13.19], [8.288, 2.902, 9.97], [10.498, 6.438, 8.894], [5.717, 6.634, 15.754], [0.369, 6.15, 11.684], [3.289, 8.769, 6.803], [4.272, 9.977, 7.322], [6.916, 8.046, 10.67], [8.531, 1.341, 12.751], [0.557, 10.244, 12.546], [1.027, 1.058, 6.184], [6.846, 2.265, 9.43], [3.034, 5.487, 8.369], [5.842, 2.916, 10.515], [7.544, 6.204, 7.092], [10.393, 8.41, 10.681], [8.376, 9.32, 8.333], [4.892, 10.1, 13.546], [6.355, 4.024, 11.597], [3.107, 3.1, 7.479], [0.102, 6.146, 7.314], [7.594, 2.522, 5.92], [7.888, 10.376, 6.053], [6.356, 5.491, 10.959], [9.104, 5.886, 6.785], [1.35, 9.315, 8.514], [3.597, 4.265, 12.291], [9.609, 0.25, 10.408], [2.175, 7.26, 10.09], [2.081, 4.222, 8.014], [1.308, 1.248, 7.789], [0.946, 4.78, 7.006], [2.177, 1.953, 5.406], [2.645, 3.039, 11.831], [8.712, 1.345, 8.113], [7.11, 8.579, 12.178], [7.343, 9.203, 7.053], [6.665, 4.953, 6.512], [7.764, 3.823, 12.371], [1.139, 9.95, 5.926], [3.55, 9.817, 12.689], [3.384, 6.254, 9.766], [8.544, 0.18, 9.237], [5.803, 9.532, 7.444], [6.145, 2.661, 7.983], [0.892, 7.412, 6.664], [7.179, 6.339, 8.671], [5.131, 3.874, 12.64], [1.496, 3.658, 9.443], [1.473, 2.659, 10.733], [2.012, 0.276, 8.901], [4.918, 3.121, 5.668], [5.092, 1.116, 14.05], [10.025, 1.533, 5.824], [1.775, 1.102, 10.276], [9.924, 9.65, 11.579], [3.514, 5.36, 11.126], [3.613, 2.255, 6.178], [4.771, 7.039, 9.547], [8.59, 9.201, 12.356], [1.857, 9.548, 22.746], [8.863, 7.877, 23.876], [0.124, 5.44, 22.267], [8.072, 5.413, 14.634], [8.894, 2.547, 21.592], [9.096, 2.392, 17.747], [8.873, 4.451, 22.773], [4.531, 8.186, 16.437], [5.342, 7.836, 20.128], [7.114, 6.632, 24.004], [3.664, 6.198, 20.332], [7.146, 1.049, 21.44], [5.362, 1.485, 23.45], [8.703, 6.491, 18.619], [7.066, 8.836, 20.57], [3.123, 4.771, 16.438], [4.815, 7.193, 18.225], [5.302, 1.496, 19.667], [3.604, 0.149, 23.283], [7.106, 0.149, 23.294], [5.361, 7.885, 23.869], [0.194, 6.125, 20.326], [3.65, 3.482, 21.308], [0.056, 0.89, 17.623], [1.729, 9.675, 18.864], [3.616, 9.071, 24.586], [0.108, 8.702, 20.54], [8.864, 1.481, 23.466], [0.01, 0.07, 19.601], [3.773, 0.084, 19.311], [1.839, 7.704, 20.095], [3.624, 5.444, 22.266], [3.33, 4.658, 13.867], [1.863, 1.485, 23.448], [7.089, 3.633, 20.938], [1.852, 6.978, 22.069], [7.318, 4.835, 19.015], [3.541, 0.913, 21.394], [7.501, 1.143, 17.545], [1.82, 6.61, 18.421], [1.908, 2.53, 21.676], [5.374, 4.457, 22.763], [9.125, 3.965, 19.259], [0.103, 0.147, 23.293], [5.354, 6.977, 22.063], [3.614, 6.63, 24.006], [6.149, 9.828, 12.542], [0.109, 9.067, 24.594], [1.68, 1.712, 19.608], [7.116, 0.272, 19.393], [7.103, 9.07, 24.594], [7.983, 4.198, 17.177], [1.873, 4.455, 22.764], [0.114, 6.626, 24.013], [8.926, 1.544, 19.688], [7.129, 5.441, 22.266], [0.158, 3.47, 21.345], [6.354, 3.036, 15.208], [2.641, 1.837, 17.199], [5.363, 9.55, 22.734], [1.6, 10.319, 16.772], [8.83, 9.554, 19.003], [3.729, 5.394, 18.404], [8.769, 7.816, 20.146], [5.35, 2.451, 21.552], [1.86, 7.88, 23.874], [1.806, 7.868, 13.131], [3.591, 8.855, 20.401], [0.104, 0.938, 21.467], [8.867, 6.974, 22.068], [8.857, 9.544, 22.748], [0.015, 5.432, 18.379], [0.487, 3.471, 17.627], [7.554, 0.875, 14.681], [6.928, 6.276, 20.359], [7.134, 6.891, 14.837], [2.099, 0.067, 14.823], [10.326, 6.197, 16.543], [0.087, 2.869, 11.53], [1.957, 9.605, 13.378], [2.574, 5.732, 15.094], [8.865, 2.622, 11.645], [9.828, 7.624, 15.716], [6.836, 7.36, 13.186], [1.07, 5.59, 14.225], [5.494, 9.609, 18.85], [5.442, 4.422, 18.464], [3.551, 9.82, 17.218], [7.821, 3.928, 15.468], [0.31, 8.953, 16.198], [4.147, 2.73, 15.359], [9.869, 7.455, 13.932], [5.239, 9.235, 14.881], [8.974, 2.572, 15.517], [2.473, 3.988, 18.998]]}, "structure_after_r2SCAN": {"cell_angstrom": [10.5, 10.5, 30.0], "elements": "Si O Si O O O O Si Si Si O Si Si O O O O O Si O O O Si Si O O Si O O Si Si O Si O O O O O Si O O Si O O O O O Si Si O O O O Si Si O O O O O O Si Si O O O O Si O Si O O O Hf Hf O Hf Hf O Hf Hf O O O O O O O O O Hf Hf Hf O O O O O O O Hf Hf Hf Hf O O O O Hf O O O Hf O O Hf O O O O O Hf O O O O O Hf O O O O Hf O Hf Hf Hf Hf O O O O O Hf O Pr O Ge O O O Ge Ge Ge Ge O O O O O Ge O Pr O O O O", "tags": "11111001000011011001110101010110000100111000010100101100000111001011101122211121121121111122211112121112121211111212221211212212111211111211122111111111111111111111111", "positions_angstrom": [[6.268, 6.738, 9.924], [7.852, 8.021, 15.585], [1.209, 2.567, 18.196], [2.811, 7.254, 15.609], [7.03, 0.652, 9.72], [4.228, 0.771, 6.352], [3.615, 0.023, 8.707], [0.548, 6.986, 10.316], [8.544, 1.323, 6.468], [1.654, 8.799, 6.973], [7.317, 7.693, 6.45], [6.32, 3.353, 6.505], [0.415, 6.568, 13.164], [8.278, 2.895, 9.96], [10.498, 6.438, 8.894], [5.453, 6.626, 15.802], [0.33, 6.009, 11.627], [3.289, 8.769, 6.803], [4.272, 9.977, 7.322], [6.824, 8.074, 10.639], [8.363, 1.296, 12.668], [0.396, 10.171, 12.577], [1.027, 1.058, 6.184], [6.837, 2.262, 9.435], [3.034, 5.487, 8.369], [5.83, 2.915, 10.514], [7.544, 6.204, 7.092], [10.268, 8.31, 10.745], [8.376, 9.32, 8.333], [4.634, 9.948, 13.519], [6.336, 4.047, 11.576], [3.107, 3.1, 7.479], [0.102, 6.146, 7.314], [7.594, 2.522, 5.92], [7.888, 10.376, 6.053], [6.349, 5.5, 10.915], [9.104, 5.886, 6.785], [1.35, 9.315, 8.514], [3.565, 4.262, 12.274], [9.58, 0.186, 10.423], [2.129, 7.269, 10.112], [2.081, 4.222, 8.014], [1.308, 1.248, 7.789], [0.946, 4.78, 7.006], [2.177, 1.953, 5.406], [2.624, 3.025, 11.81], [8.712, 1.345, 8.113], [6.949, 8.543, 12.171], [7.343, 9.203, 7.053], [6.665, 4.953, 6.512], [7.746, 3.837, 12.343], [1.139, 9.95, 5.926], [3.333, 9.525, 12.676], [3.343, 6.267, 9.771], [8.544, 0.18, 9.237], [5.803, 9.532, 7.444], [6.145, 2.661, 7.983], [0.892, 7.412, 6.664], [7.179, 6.339, 8.671], [5.108, 3.951, 12.605], [1.48, 3.646, 9.434], [1.442, 2.644, 10.725], [2.012, 0.276, 8.901], [4.918, 3.121, 5.668], [4.696, 1.005, 13.896], [10.025, 1.533, 5.824], [1.75, 1.087, 10.276], [9.777, 9.574, 11.603], [3.461, 5.369, 11.121], [3.613, 2.255, 6.178], [4.73, 7.041, 9.52], [8.428, 9.155, 12.383], [1.315, 9.314, 22.64], [8.321, 7.643, 23.77], [-0.418, 5.206, 22.161], [7.617, 5.29, 14.602], [8.35, 2.307, 21.49], [8.558, 2.186, 17.62], [8.331, 4.217, 22.667], [4.321, 8.172, 16.552], [4.857, 7.581, 20.045], [6.572, 6.398, 23.898], [3.109, 5.995, 20.256], [6.608, 0.811, 21.334], [4.82, 1.25, 23.344], [8.211, 6.243, 18.531], [6.543, 8.632, 20.435], [2.782, 4.575, 16.381], [4.349, 6.89, 18.176], [4.805, 1.188, 19.547], [3.062, -0.085, 23.177], [6.564, -0.086, 23.188], [4.819, 7.651, 23.763], [-0.332, 5.918, 20.226], [3.109, 3.26, 21.159], [-0.475, 0.663, 17.479], [1.24, 9.517, 18.755], [3.074, 8.837, 24.48], [-0.401, 8.498, 20.426], [8.322, 1.247, 23.36], [-0.51, -0.142, 19.48], [3.301, -0.167, 19.171], [1.337, 7.506, 20.01], [3.082, 5.209, 22.16], [3.22, 4.593, 13.847], [1.321, 1.251, 23.342], [6.558, 3.394, 20.85], [1.31, 6.744, 21.963], [6.813, 4.6, 18.94], [3.002, 0.703, 21.282], [6.998, 0.89, 17.391], [1.314, 6.474, 18.327], [1.361, 2.308, 21.574], [4.832, 4.223, 22.657], [8.607, 3.712, 19.156], [-0.439, -0.087, 23.187], [4.812, 6.743, 21.957], [3.072, 6.396, 23.9], [5.968, 9.776, 12.571], [-0.433, 8.833, 24.488], [1.071, 1.571, 19.499], [6.632, 0.02, 19.243], [6.561, 8.836, 24.488], [7.363, 3.971, 17.108], [1.331, 4.221, 22.658], [-0.428, 6.392, 23.907], [8.374, 1.298, 19.564], [6.587, 5.207, 22.16], [-0.394, 3.241, 21.262], [5.853, 2.863, 15.104], [2.139, 1.727, 17.141], [4.821, 9.316, 22.628], [1.145, 10.185, 16.675], [8.333, 9.307, 18.87], [3.231, 5.159, 18.359], [8.273, 7.577, 20.031], [4.804, 2.208, 21.446], [1.318, 7.646, 23.768], [1.531, 7.752, 13.215], [3.126, 8.642, 20.268], [-0.442, 0.702, 21.357], [8.325, 6.74, 21.962], [8.315, 9.31, 22.642], [-0.43, 5.209, 18.279], [-0.084, 3.25, 17.441], [7.11, 0.806, 14.522], [6.421, 6.059, 20.269], [6.798, 6.833, 14.785], [1.888, 0.056, 14.788], [9.863, 6.006, 16.469], [0.052, 2.815, 11.532], [1.748, 9.476, 13.416], [2.428, 5.661, 15.064], [8.819, 2.594, 11.648], [9.517, 7.418, 15.558], [6.552, 7.315, 13.128], [0.907, 5.456, 14.236], [5.036, 9.297, 18.551], [4.886, 4.143, 18.552], [3.081, 9.732, 17.13], [7.288, 3.797, 15.384], [0.081, 8.731, 15.925], [3.597, 2.47, 15.27], [9.55, 7.134, 13.792], [5.018, 9.21, 14.922], [8.475, 2.466, 15.432], [1.727, 3.925, 18.9]]}, "notes_on_the_results": {"known_limit": "Where our DFT code holds a lanthanide's 4f shell in the core, it uses pslibrary's PAW files with an added f projector. That projector was set by agreement with VASP, so a repeat in VASP isn't wholly independent. "}, "run_times": ["melt and quench of 2 cells with the learned potential PET-MAD, 64 runs (167 atoms): 2,354 to 7,652 s each on 4 vCPUs (AMD EPYC, Intel Xeon).", "r²SCAN relaxation in our DFT code, 128 runs (167 atoms): 115 to 1,089 s each on 16 vCPUs (AMD EPYC, Intel Xeon).", "HSE06 single point in our DFT code, 4 runs (167 atoms): 449 to 905 s each on 16 vCPUs (AMD EPYC, Intel Xeon)."]}